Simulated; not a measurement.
{"formula": "DyCrB4", "space_group": "Pbam", "property": "orbital make-up of the electronic states", "method": {"name": "r²SCAN, with Löwdin's projections of the states", "program": "our DFT code", "known_error": "In our tests on 61 crystals, our DFT code and VASP agreed within 0.05 eV on a centre and 1 point on a share nine times in ten, but another choice of orbitals often changes a share by 10 to 60% of itself, and typically moves a centre by 0.1 eV, or by 0.3 for an early metal's d and 0.7 for a metal's p."}, "notes": ["Our DFT code projects the states on free atoms' orbitals, made orthogonal by Löwdin's method, and our own script averages over energy, so counts and shares are approximate.", "A shell's centre is the mean energy of the middle 80% of its filled states, over all its element's atoms, and its marks are the means around their 10% and 90% points. Its count includes its share of the bonds, so a formally empty shell has one too.", "Energies are from the Fermi level, and states are counted down to −17 eV. A shell may have gaps between its marks, so its centre is a mean and needn't be a level. Weight in a distant band can pull a mark far out, and the centre too.", "Densities of states are of both spins, and are converged to about 5%, except beside narrow peaks and in dips. Those at the Fermi level are averaged over about 0.1 eV, so beside a steep edge they take in its tail.", "The rest of the states lies in shells that aren't named, such as most elements' outer s, or in no orbital, as between the atoms. Most metals' empty p shells aren't projected on, so their neighbours' counts and shares take in part of that weight.", "The d shell of Dy is wide enough to take in part of the neighbours' states, so its weight in the filled states and at the Fermi level can be too high.", "The remaining notes are on the crystal's structure and ground state.", "Dy is calculated as trivalent, with its 4f electrons held in the core, so their moment and levels are left out. Its PAW file is pslibrary's, regenerated with an added f projector that was set by agreement with VASP.", "r²SCAN can give a metal moments that are too large, or that the real one lacks, and can choose the wrong order."], "structure": {"cell": {"a": 5.935, "b": 11.476, "c": 3.453}, "sites": [["Dy", "4g", 0.1239, 0.1513, 0], ["Cr", "4g", 0.1262, 0.4173, 0], ["B", "4h", 0.0251, 0.6911, 0.5], ["B", "4h", 0.1132, 0.5465, 0.5], ["B", "4h", 0.1375, 0.9678, 0.5], ["B", "4h", 0.2178, 0.8154, 0.5]], "relaxed_in": "r²SCAN", "starting_structure": "a calculated one from the Materials Project"}, "values": {"filled_shells": {"Dy 5d": {"electrons_per_atom": 2.1, "centre_eV": -4.03, "lower_mark_eV": -9.6, "upper_mark_eV": -1.1}, "Cr 3d": {"electrons_per_atom": 4.9, "centre_eV": -2.6, "lower_mark_eV": -6.3, "upper_mark_eV": -1.0}, "B 2p": {"electrons_per_atom": 2.5, "centre_eV": -4.38, "lower_mark_eV": -9.2, "upper_mark_eV": -1.8}}, "states_at_the_fermi_level_per_eV_per_atom": 0.04, "mean_states_per_eV_per_atom_in_ranges_from_the_fermi_level": {"−1.5 to 0 eV": 0.25, "−0.3 to 0 eV": 0.078, "0 to 0.3 eV": 0.051, "0 to 1.5 eV": 0.31}, "shares_at_the_fermi_level_percent": {"Cr 3d": 43, "Dy 5d": 33, "B 2p": 20, "the rest": 4}, "states_at_the_fermi_level_per_eV_per_atom_of_its_element": {"Dy 5d": 0.08, "Cr 3d": 0.1, "B 2p": 0.012}}, "ground_state": {"method": "r²SCAN", "program": "our DFT code", "energy_above_hull_meV_per_atom": 0, "magnetic_order_without_4f_moments": "antiferromagnetic"}, "notes_on_the_results": {"notes": ["Within 1.5 eV of the Fermi level the density of states, per eV and atom and averaged over about 0.1 eV, is highest (0.64) at the upper end of that range. Within 1.5 eV of the Fermi level it is lowest (0.034) at +0.05 eV."]}, "run_times": {"this_property": ["Our DFT code, r²SCAN single point with density of states (24 atoms, 180 k-points, 1,254-point k-mesh for the density of states, spin-polarised): 5.5 min on 16 vCPUs (AMD EPYC)."]}}